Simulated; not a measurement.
{"formula": "CaAuAs", "space_group": "P6_3/mmc", "property": "Seebeck coefficient against doping and temperature", "of": {"carriers": "holes"}, "method": {"name": "Boltzmann equation at a constant relaxation time, on HSE06's bands with spin–orbit coupling, as our own script fitted them to its levels and r²SCAN's", "program": "The DFT code and BoltzTraP2 26.3.1", "known_error": "In our tests on five undoped semimetals at 300 K, it had the wrong sign in two, and missed the measured coefficients by 8 to 79 μV/K, while it gave another, Fe₂VAl, a false gap of about 1 eV. In later tests with the DFT code on ScAs and WSi₂, whose bands overlap by over 1 eV, it had the right signs, and missed their small coefficients by up to 7 μV/K. Our only test on a doped crystal whose bands overlap by over 0.1 eV in r²SCAN was Cu₃SbSe₄, which is really a semiconductor, and there it missed measured coefficients by up to 370 μV/K."}, "notes": ["BoltzTraP2 interpolated the bands from 363 k-points that symmetry leaves distinct, and misses further points near the edges by about 3 meV.", "Each mass is that of one parabolic band with as many holes and the same conductivity or Seebeck coefficient. Those are of the holes alone, and count the undoped crystal's own among them.", "The values without an axis are for grains of all orientations side by side.", "While one sign of carrier conducts, the coefficient depends on how the relaxation time changes with energy, and not on its length. The second set of values has scattering in proportion to the density of states, which in doped crystals missed measurements by more, nearly always falling short, and sometimes had the wrong sign. Among undoped semimetals it had the measured sign in CoSi, NbP, NbAs, TaAs and ScAs, but on r²SCAN's bands not in Fe₂VAl.", "Doping only moves the Fermi level in the static crystal's bands, which is crude at 10²¹ per cm³. Phonon drag and polarons are left out, and whether the crystal can be so doped or so heated isn't calculated."], "caution": "Some of these results are doubtful; see the notes after them.", "values": {"seebeck_coefficient_microvolt_per_K": null}, "structure": {"cell": {"a": 4.411, "c": 7.968}, "sites": [["Ca", "2a", 0, 0, 0], ["Au", "2c", "1/3", "2/3", 0.25], ["As", "2d", "1/3", "2/3", 0.75]], "relaxed_in": "r²SCAN", "starting_structure": "a calculated one from the Alexandria database"}, "ground_state": {"method": "r²SCAN", "program": "dft", "energy_above_hull_meV_per_atom": 0, "magnetic_order": "none"}, "notes_on_the_results": {"notes": ["The fit to HSE06's levels misses by more than our check allows. So the figures are only a guide, and aren't counted as this crystal's values.", "The bands are r²SCAN's, corrected by a fit to HSE06's own levels at 62 k-points. Near the edges the fit misses a point that is left out of it by about 32 meV, on average.", "The bands have an overlap of 0.35 eV, against an overlap of 0.27 eV in r²SCAN with spin–orbit coupling. A narrow gap or an overlap can change much with the method, and these results with it. HSE06 was made self-consistent on a thin k-mesh, which can widen a narrow gap by about 0.05 eV.", "Within 0.3 eV of their top, the valence bands have maxima at a point near k = (0.03, 0.03, 0) (6 valleys). Here k is in the reciprocal axes of the conventional cell. Near the valence band's top the fit misses one of HSE06's own levels by 64 meV, so a valley there may be only the fit's, and the holes' masses and coefficients may be well off. Near the conduction band's bottom the fit misses one of HSE06's own levels by 38 meV. Valleys with a barrier of under 15 meV between them count as one.", "If the real crystal has a gap, even HSE06 may leave it too narrow or closed, since the structure was relaxed without one, which can move the bonds that set it.", "The undoped crystal's own electrons and holes change the coefficient by 10 μV/K or more up to 10²⁰ per cm³ at 300 K, up to 10²⁰ at 600 K and up to 10²⁰ at 900 K, and the second set's often at heavier doping and lower temperature too. Those values hang on the overlap, and on giving electrons and holes the same relaxation time.", "The undoped values hang on the overlap, and the coefficient above all on the assumption that electrons and holes have the same relaxation time. At 600 and 900 K the two sets disagree even in its sign, so the bands alone don't settle it.", "The highest power factor is sought among the dopings of 10¹⁷ to 10²¹ per cm³ that give the coefficient the carriers' own sign, and leave the Fermi level within 0.5 eV of the overlap. At 600 and 900 K it is still rising at one of those limits. At 300, 600 and 900 K its coefficient is under 100 μV/K in size, so the carriers' own conduction of heat would leave a poor thermoelectric.", "The remaining notes are on the crystal's structure and ground state.", "The crystal's relaxation began in space group P6_3mc with 6 atoms in the primitive cell, and ended within 0.03 Å of the higher symmetry of space group P6_3/mmc."]}, "run_times": {"this_property": ["r²SCAN+SOC single point with band energies, 7 runs (6 atoms, 600 k-points): from 13 s (bands at 8 k-points) to 35 s (bands at 62 k-points) on 16 vCPUs, summing to 2.6 min.", "Gaussian-process model of a hybrid's correction to the bands, 5 runs: 2 s each on 4 vCPUs (AMD EPYC), summing to 10 s.", "HSE06+SOC single point with band energies, 4 runs (6 atoms, 48 k-points, light settings): from 69 s to 4.1 min (both of those: bands at 12 k-points) on 16 vCPUs, summing to 9.5 min.", "BoltzTraP2, band interpolation and Boltzmann transport (6 atoms, 6 bands, 363 irreducible k-points): 31 s on 4 vCPUs (AMD EPYC).", "BoltzTraP2, band interpolation and search for valleys (6 atoms, 6 bands, 363 irreducible k-points): 30 s on 4 vCPUs (AMD EPYC).", "Together these used 3.3 vCPU-hours."]}}